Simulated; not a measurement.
{"formula": "ZrAu2", "space_group": "I4/mmm", "property": "relaxed structure and ground state", "method": {"name": "revPBE+D3", "program": "dft", "in_general": "The crystal is relaxed with density functional theory in a plane-wave PAW code, using revPBE+D3, with spin. That is revPBE, a GGA functional, with the D3(BJ) correction for dispersion forces. DFT starts from a learned potential's guess (PET-MAD or PET-OMat) where that lies near the starting structure, and from the starting structure too where the guess goes far. A few collinear magnetic orders are tried wherever a moment survives, and the relaxation keeps the starting symmetry unless such an order lowers it. All this is at 0 K, for perfectly ordered crystals, without zero-point energy, spin–orbit coupling or a Hubbard U."}, "structure": {"cell": {"a": 3.524, "c": 8.743}, "sites": [["Zr", "2a", 0, 0, 0], ["Au", "4e", 0, 0, 0.3319]], "relaxed_in": "revPBE+D3", "starting_structure": "a calculated one from the Materials Project", "before_relaxation": {"space_group": "I4/mmm", "cell": {"a": 3.57, "c": 8.831}, "sites": [["Zr", "2a", 0, 0, 0], ["Au", "4e", 0, 0, 0.3317]]}}, "values": {"volume_Å3_per_atom": 18.09, "density_g_per_cm3": 14.84, "formation_energy_eV_per_atom": -0.616, "band_gap_eV": 0.0, "magnetic_order": "none"}, "notes_on_the_results": {"notes": ["Relaxed ZrAu₂: space group I4/mmm, 3 atoms in the primitive cell, 18.09 Å³ per atom, 14.84 g/cm³", "Neighbours: Zr has 10 Au (8 at 2.89 and 2 at 2.90 Å) and 4 Zr at 3.52 Å. Au has 5 Au (4 at 2.87 and 1 at 2.94 Å) and 5 Zr (4 at 2.89 and 1 at 2.90 Å).", "Formation energy: −0.616 eV per atom, from hcp Zr (space group P6_3/mmc) and fcc Au (space group Fm-3m).", "Magnetism: no moments. No lower state came from starting with parallel or opposed spins.", "Band gap (revPBE+D3): none, so it is a metal. The density of states at the Fermi level, averaged over about 0.1 eV, is 0.55 per eV per atom."]}, "run_times": {"this_calculation": ["revPBE+D3 single point, 8 runs: from 3 s (3 atoms, 576 k-points, light settings) to 9 s (6 atoms, 288 k-points, spin-polarised, light settings) on 4 vCPUs (AMD EPYC), summing to 43 s.", "revPBE+D3 relaxation, 2 runs (3 atoms): 6 s (600 k-points, 6 steps) and 14 s (4,000 k-points, 5 steps) on 4 vCPUs (AMD EPYC).", "revPBE+D3 single point with band energies (3 atoms, 864 k-points, bands at 348 k-points): 16 s on 4 vCPUs (AMD EPYC).", "s-dftd3, D3 dispersion energies at several volumes (3 atoms): 2 s on 4 vCPUs (Intel Xeon).", "Together these used 5.4 vCPU-minutes."]}}